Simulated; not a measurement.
{"formula": "Ca2CuO3", "space_group": "Immm", "property": "sound speeds, the Debye temperature, and rough estimates of the thermal conductivity", "method": {"name": "Christoffel's equation for sound, starting from the crystal as relaxed in SCAN", "program": "VASP 6.6.1", "run_in": "SCAN", "by_quantity": ["Debye temperature, longitudinal speed of sound, transverse speed of sound: SCAN, from the elastic constants"], "in_general": "The elastic constants, from strained cells in the ground state's own method, give the speeds and the Debye temperature. Cahill's model gives the conductivity of a glass, and Slack's formula a rough one for the crystal, with no scattering calculated and the anharmonicity guessed from Poisson's ratio. In our test on 51 measured crystals, with r²SCAN's elastic constants, Slack's was typically off by a factor of 2.6, either way. The ground state's own program gives the stresses. Our own scripts fit the elastic constants to them, and apply the published formulas."}, "structure": {"cell": {"a": 3.24, "b": 3.766, "c": 12.11}, "sites": [["Ca", "4i", 0, 0, 0.3503], ["Cu", "2a", 0, 0, 0], ["O", "2d", 0.5, 0, 0.5], ["O", "4i", 0, 0, 0.1604]], "relaxed_in": "SCAN", "starting_structure": "a measured one from the Crystallography Open Database"}, "values": {"longitudinal_sound_speed_of_a_polycrystal_in_km/s": 7.2, "shear_sound_speed_of_a_polycrystal_in_km/s": 4.09, "Debye_mean_of_the_sound_speeds_in_km/s": 4.45, "highest_sound_speed_in_any_direction_in_km/s": 8.61, "lowest_sound_speed_in_any_direction_in_km/s": 3.16, "acoustic_impedance_of_a_polycrystal_in_MRayl": 31.0, "Debye_temperature_from_the_elastic_constants_in_K": 574, "least_lattice_thermal_conductivity_at_300_K_by_Cahill's_model_in_W/(m_K)": 1.28, "lattice_thermal_conductivity_at_300_K_by_Slack's_formula_in_W/(m_K)": 18.5}, "notes_on_the_results": {"notes": ["Sound, from the elastic constants by VASP's SCAN: in a polycrystal 7.20 km/s lengthwise and 4.09 in shear, from a bulk modulus of 127 GPa, a shear modulus of 72.2 GPa and a density of 4.31 g/cm³. Its acoustic impedance is 31.0 MRayl.", "The three waves' speeds in km/s are 6.71, 3.37 and 3.16 along a; 8.18, 5.15 and 3.16 along b; 8.12, 5.15 and 3.37 along c. Over all directions they range from 3.16 to 8.61.", "Debye temperature: 574 K, from a mean speed of 4.45 km/s, which is over the single crystal's directions and weights the slowest waves most.", "Cahill's model gives 1.28 W/(m K) at 300 K for the conductivity that its lattice would have as a glass, which is roughly the least that it could have.", "Slack's formula gives 19 W/(m K) at 300 K, for 6 atoms in the primitive cell and a Grüneisen parameter of 1.56, which is only guessed from Poisson's ratio, 0.26. No scattering of phonons was calculated."]}, "run_times": {"this_calculation": ["The learned potential PET-OMat, finite-difference Hessian to precondition DFT's relaxation, 9 runs (12 atoms): 9 to 14 s each on 4 vCPUs (Intel Xeon), summing to 94 s.", "VASP, SCAN relaxation in a fixed cell for the elastic constants, 5 runs (12 atoms, 135 k-points, spin-polarised, 2 steps): 6.6 to 10 min each on 16 vCPUs, summing to 43 min.", "VASP, SCAN relaxation in a fixed cell for the elastic constants, 4 runs (12 atoms, 135 k-points, spin-polarised): from 9.6 min (2 steps) to 13 min (3 steps) on 32 vCPUs (AMD EPYC), summing to 44 min.", "Together these used 35 vCPU-hours."]}}